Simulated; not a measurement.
{"formula": "Sr4SnSe5", "space_group": "I4", "property": "Seebeck coefficient against doping and temperature", "of": {"carriers": "holes"}, "method": {"name": "Boltzmann equation at a constant relaxation time, on HSE06's bands with spin–orbit coupling, as our own script fitted them to its levels and r²SCAN's", "program": "The DFT code and BoltzTraP2 26.3.1", "known_error": "In our only tests with gaps over 1 eV in r²SCAN, on three oxides and TiCoSb, whose gaps reach 2.2 eV, it fell short of all 14 measured coefficients, typically by a third."}, "notes": ["BoltzTraP2 interpolated the bands from 661 k-points that symmetry leaves distinct, and misses further points near the edges by about 1 meV.", "Each mass is that of one parabolic band with as many holes and the same conductivity or Seebeck coefficient.", "While one sign of carrier conducts, the coefficient depends on how the relaxation time changes with energy, and not on its length. The second set of values has scattering in proportion to the density of states, which in doped crystals missed measurements by more, nearly always falling short, and sometimes had the wrong sign.", "The highest power factor is sought among the dopings of 10¹⁷ to 10²¹ per cm³ that give the coefficient the carriers' own sign, and leave the Fermi level within 0.5 eV of the gap.", "Doping only moves the Fermi level in the static crystal's bands, which is crude at 10²¹ per cm³. Phonon drag and polarons are left out, and whether the crystal can be so doped or so heated isn't calculated.", "The remaining notes are on the crystal's structure and ground state.", "The gap in r²SCAN+rVV10 is typically 20 to 30% too narrow, by our tests."], "caution": "Some of these results are doubtful; see the notes after them.", "structure": {"cell": {"a": 9.817, "c": 6.231}, "sites": [["Sr", "8c", 0.1011, 0.2995, 0], ["Sn", "2a", 0, 0, 0.4824], ["Se", "2a", 0, 0, 0.0397], ["Se", "8c", 0.0993, 0.2984, 0.4988]], "relaxed_in": "r²SCAN+rVV10", "starting_structure": "a calculated one from the Alexandria database"}, "values": {"net_doping_per_cm3": [1e+18, 1e+19, 1e+20, 1e+21], "seebeck_coefficient_microvolt_per_K": {"300 K": [611, 413, 214, 23], "600 K": [654, 455, 255, 44], "900 K": [673, 474, 274, 59]}, "seebeck_coefficient_with_scattering_by_density_of_states_microvolt_per_K": {"300 K": [606, 408, 216, 38], "600 K": [665, 467, 268, 55], "900 K": [684, 485, 285, 64]}, "seebeck_coefficient_by_axis_microvolt_per_K": {"a": {"300 K": [595, 397, 195, -14], "600 K": [626, 427, 226, 25], "900 K": [656, 458, 259, 95]}, "c": {"300 K": [612, 413, 215, 24], "600 K": [655, 456, 256, 44], "900 K": [673, 475, 275, 58]}}, "conductivity_over_relaxation_time_1e18_per_ohm_m_s": {"300 K": [0.054, 0.54, 5.3, 41], "600 K": [0.048, 0.48, 4.8, 37], "900 K": [0.043, 0.43, 4.2, 33]}, "conductivity_over_relaxation_time_by_axis_1e18_per_ohm_m_s": {"a": {"300 K": [0.0038, 0.037, 0.36, 1.4], "600 K": [0.0028, 0.028, 0.27, 1.3], "900 K": [0.0022, 0.022, 0.21, 1.4]}, "c": {"300 K": [0.15, 1.5, 15, 120], "600 K": [0.14, 1.4, 14, 110], "900 K": [0.12, 1.2, 12, 96]}}, "fermi_level_below_the_valence_band_top_eV": {"300 K": [-0.13, -0.07, 0.0, 0.16], "600 K": [-0.3, -0.18, -0.05, 0.16], "900 K": [-0.48, -0.3, -0.11, 0.16]}, "conductivity_mass_in_electron_masses": {"300 K": [0.53, 0.53, 0.53, 0.69], "600 K": [0.58, 0.58, 0.59, 0.76], "900 K": [0.65, 0.65, 0.67, 0.86]}, "seebeck_mass_in_electron_masses": {"300 K": [2.5, 2.5, 2.3, 0.76], "600 K": [1.7, 1.7, 1.6, 0.74], "900 K": [1.3, 1.3, 1.3, 0.67]}, "highest_power_factor_over_relaxation_time_1e10_W_per_m_K2_s": {"300 K": 25, "600 K": 35, "900 K": 38}, "doping_at_that_power_factor_per_cm3": {"300 K": 2e+20, "600 K": 2e+20, "900 K": 3e+20}, "seebeck_coefficient_at_that_power_factor_microvolt_per_K": {"300 K": 177, "600 K": 187, "900 K": 192}, "gap_of_these_bands_eV": 2.43}, "ground_state": {"method": "r²SCAN+rVV10", "program": "dft", "energy_above_hull_meV_per_atom": 20, "magnetic_order": "none"}, "notes_on_the_results": {"notes": ["The bands are r²SCAN's, corrected by a fit to HSE06's own levels at 36 k-points. Near the edges the fit misses a point that is left out of it by about 1 meV, on average.", "The bands have a gap of 2.43 eV, against a gap of 2.17 eV in r²SCAN with spin–orbit coupling.", "Within 0.3 eV of their top, the valence bands have maxima at the zone-boundary point k = (0.5, 0.5, 0.5) (2 valleys). Here k is in the reciprocal axes of the conventional cell. Valleys with a barrier of under 15 meV between them count as one.", "The values without an axis are for grains of all orientations side by side. It can conduct under 5% as well in the plane of a and b as it does at best, so the coefficient there is of little use."]}, "run_times": {"this_property": ["r²SCAN single point, 2 runs (10 atoms): 12 s (32 k-points) and 24 s (160 k-points) on 4 vCPUs (AMD EPYC).", "r²SCAN single point with band energies, 2 runs (10 atoms, 32 k-points): 36 s (bands at 46 k-points) and 39 s (bands at 59 k-points) on 4 vCPUs (AMD EPYC).", "r²SCAN+SOC single point with band energies, 12 runs (10 atoms, 32 k-points): from 8 s (bands at 6 k-points) to 95 s (bands at 88 k-points) on 16 vCPUs, summing to 12 min.", "Gaussian-process model of a hybrid's correction to the bands, 3 runs: 4 to 5 s each on 4 vCPUs (AMD EPYC), summing to 14 s.", "HSE06+SOC single point with band energies, 3 runs (10 atoms, 3×3×3 k-mesh, light settings): from 2.2 min (bands at 9 k-points) to 3.6 min (bands at 12 k-points) on 32 vCPUs (Intel Xeon), summing to 9.2 min.", "BoltzTraP2, band interpolation and Boltzmann transport (10 atoms, 16 bands, 661 irreducible k-points): 22 s on 4 vCPUs (AMD EPYC).", "BoltzTraP2, band interpolation and search for valleys (10 atoms, 16 bands, 661 irreducible k-points): 14 s on 4 vCPUs (AMD EPYC).", "Together these used 8.3 vCPU-hours."]}}